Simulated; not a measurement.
{"formula": "RbInPaCl6", "space_group": "P-31c", "property": "Bader charges", "method": {"name": "r²SCAN+rVV10, with Bader's analysis of the density", "program": "our DFT code", "known_error": "In our tests on over 100 crystals, our DFT code's and VASP's mean charges of an element differed by 0.01 e in the median, and by about 0.3 e at most, in perchlorates, where our DFT code's match a calculation with all the electrons."}, "notes": ["A Bader charge is not an oxidation state: in a salt it's usually smaller, and in an alloy it also counts how the atoms share the space.", "Our own script averages the atoms' charges, and gives any maximum of the density on a bond between two like atoms of a non-metal or metalloid to those atoms.", "The values leave out spin–orbit coupling.", "The remaining notes are on the crystal's structure and ground state.", "Few compounds of Pa have been made, so a missing competing phase is likelier than usual.", "A partly filled 5f shell has several states in r²SCAN, and a calculation can end in one that is up to 0.1 eV per atom above the lowest, with another gap and another ranking of the magnetic orders.", "r²SCAN puts the filled 5f levels of protactinium too high and the empty ones too low, so the real gap may be much wider than r²SCAN's, as it was by 1.5 to 2 eV in our tests of three dioxides.", "With spin–orbit coupling a gap in r²SCAN+rVV10 is usually too narrow, so it needn't be nearer the real one than the gap without.", "r²SCAN+rVV10 can choose the wrong magnetic order, or give one to a crystal that really has none."], "caution": "The crystal's structure or ground state is in some doubt; see the notes after the results.", "structure": {"cell": {"a": 7.936, "c": 11.269}, "sites": [["Rb", "2c", "1/3", "2/3", 0.25], ["In", "2b", 0, 0, 0], ["Pa", "2d", "2/3", "1/3", 0.25], ["Cl", "12i", 0.0595, 0.3865, 0.6184]], "relaxed_in": "r²SCAN+rVV10", "starting_structure": "a calculated one from the Alexandria database"}, "values": {"mean_charges_e": {"Rb": 0.88, "In": 0.85, "Pa": 2.49, "Cl": -0.7}, "mean_basin_volumes_Å3": {"Rb": 29.3, "In": 32.6, "Pa": 19.7, "Cl": 35.4}}, "ground_state": {"method": "r²SCAN+rVV10", "program": "our DFT code", "energy_above_hull_meV_per_atom": 41, "magnetic_order": "ferromagnetic", "kind_of_order_is_decided_in_this_method": false}, "notes_on_the_results": {"notes": ["The basins leave out 4% of the cell, where the density is under 0.001 electrons per bohr³.", "The remaining notes are on the crystal's structure and ground state.", "The ground state's moments on protactinium are the spins alone, without the orbital moments that spin–orbit coupling brings. The real moments on protactinium, and their order, may be quite different, or they may vanish.", "The magnetic order is undecided, since the lowest states are too close to rank with confidence. The spins lie 7.3 Å or more apart and hardly couple, so they would be paramagnetic at all but the lowest temperatures."]}, "run_times": {"this_property": ["Our DFT code, r²SCAN+rVV10 single point with Bader charges (18 atoms, 81 k-points, spin-polarised): 41 s on 16 vCPUs (Intel Xeon)."]}}